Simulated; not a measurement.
{"material": "IrGe on InP(001)", "family": "semiconductors under one contact", "design": {"semiconductor": "InP", "face": "(001)", "contact": "IrGe"}, "name": "IrGe on InP(001)", "semiconductor": "InP", "semiconductor_face": "(001)", "contact": "IrGe", "contact_structure": "MnP type", "contact_space_group": "Pnma", "spin": "none, so any magnetic order is left out", "terminating_element": null, "segregated_element": null, "method": "Periodic cells of alternating semiconductor and contact, each with two interfaces and its own orientation of the contact, which takes the strain. The learned potential PET-MAD chose each cell's endings and arrangement. Our DFT code then relaxed all but the semiconductor's middle in r²SCAN (PAW, 480 eV). A barrier joins r²SCAN's Fermi level to the bulk's HSE06 band edges through the electrostatic potential in that middle, with spin–orbit coupling in the valence edge. It and the interface energy are means of the cell's two interfaces. The interface energy is against the bulk semiconductor and the strained contact, whose strain energy is the learned potential's, at the chemical potentials given, which are in the middle of any range that is left free, and against the pure element for any added atoms. That with no reservoir has each cell at the potentials that favour it least, of those that the two crystals allow. A relaxation has settled once its forces are under 0.12 eV/Å and the next step promises under 0.03 eV, or once they are under 0.35 eV/Å and two steps have gained under 0.03 eV.", "check_against_measurements": {"summary": "The calculated electron barriers were compared with 84 published values, for cleanly laid metals and a few silicides on 16 semiconductors, and their difference between two semiconductors under one contact was 0.42 eV off (root mean square), or 0.38 eV without two partly finished cases. Diamond, SiC, GaN and ZnO were then set aside, as their barriers had been 0.6 to 1.2 eV off in separate checks of changing the contact, and on the other eleven it was 0.30 eV off, against 0.58 eV for predicting none, with barriers that were 0.16 eV too low on average, and nearly 0.4 eV on ZnS, ZnTe and CdTe. The difference between two contacts on one III–V crystal was worse than predicting none, and so was that between two nitrides or other such compounds on Si or Ge. On Ge, counting a later comparison, six of the seven contacts that were calculated under 0.35 eV measure 0.49 to 0.60. The ordered alloys, InAs, GaSb, AlSb, AlP, BP, BAs, BeTe, CdSe, the polar faces of CdS, compound contacts on any of these but Si and Ge, hole barriers, interface energies and the effect of changing the face are unchecked.", "properties": {"electron barrier": {"bar": "missed, with an error in a change of 0.42 eV, against a bar of 0.40 and 1.50 for predicting no change, once two partly finished cases are counted", "least_change_taken_as_resolved": "0.45 eV"}}, "failed": {"a barrier's change between two contacts on one III–V crystal": "an error in a change of 0.22 eV, against a bar of 0.40 and 0.17 for predicting no change", "a barrier's change between two nitrides or other such compounds on Si or Ge": "an error in a change of 0.36 eV, against a bar of 0.40 and 0.26 for predicting no change"}}, "notes": ["every interface is clean and at 0 K; the search lets the outer 3 to 4 Å of each crystal mix, which for a reactive metal can take up most or all of the contact, as that may be only 11 Å thick", "the search is short and can miss the lowest arrangement, and the barriers have no image lowering or band bending", "the k-mesh is shifted to leave out the zone's centre, so states at a band's very edge aren't sampled; a negative barrier means that the Fermi level lies in the band, and its size is rough", "VASP supplied the band edges' small steps from the k-mesh to the true extrema, and the spin–orbit shift"], "caution": "Some of these results are doubtful; see the notes after them.", "electron_barrier_eV": 0.43, "hole_barrier_eV": 0.9, "hse06_band_gap_eV": 1.34, "interface_energy_J_per_m2": 0.71, "interface_energy_with_no_reservoir_J_per_m2": 1.04, "values_are": "means over the cells", "cells_without_a_result": 0, "barrier_standard_error_eV": 0.07, "barrier_standard_error_is": "from the difference between a cell's two interfaces", "chemical_potentials_against_the_elements_eV": {"In": -0.38, "P": -0.38, "Ir": -0.33, "Ge": -0.33}, "cells": [{"contact_face": "(001)", "contact_strains_percent": [4.4, 0.6], "area_angstrom2": 104.6, "formula": "Ge40In49Ir50P54", "electron_barrier_eV": 0.39, "hole_barrier_eV": 0.94, "interface_energy_J_per_m2": 0.79, "rough_electron_barriers_at_the_semiconductors_upper_and_lower_faces_from_the_field_in_its_middle_eV": [0.25, 0.54], "k_mesh": [4, 2, 1], "largest_force_eV_per_angstrom": 0.071, "relaxation_settled": true, "thickest_mixed_layer_angstrom": 0.0, "contact_atoms": 90, "contact_atoms_over_3.6_angstrom_from_the_semiconductors": 49, "structure_from_the_learned_potential": {"lattice_angstrom": [[4.174, 8.349, 0.0], [-8.349, 8.349, 0.0], [4.585, -2.139, 38.226]], "species": ["Ir", "Ir", "Ir", "Ir", "Ir", "Ge", "Ge", "Ge", "Ge", "Ge", "Ge", "Ge", "Ge", "Ge", "Ge", "Ir", "Ir", "Ir", "Ir", "Ir", "Ir", "Ir", "Ir", "Ir", "Ir", "P", "P", "P", "P", "P", "P", "P", "In", "In", "In", "In", "In", "In", "P", "P", "P", "P", "P", "P", "In", "In", "In", "In", "In", "In", "P", "P", "P", "P", "P", "P", "In", "In", "In", "In", "In", "In", "P", "P", "P", "P", "P", "P", "In", "In", "In", "In", "In", "In", "P", "P", "P", "P", "P", "P", "In", "In", "In", "In", "In", "In", "P", "P", "P", "P", "P", "P", "In", "In", "In", "In", "In", "In", "P", "P", "P", "P", "P", "P", "In", "In", "In", "In", "In", "In", "P", "P", "P", "P", "P", "P", "In", "P", "In", "In", "In", "In", "P", "In", "In", "P", "P", "P", "Ir", "Ir", "Ir", "Ir", "Ir", "Ir", "Ir", "Ir", "Ir", "Ir", "Ge", "Ge", "Ge", "Ge", "Ge", "Ge", "Ge", "Ge", "Ge", "Ge", "Ir", "Ir", "Ir", "Ir", "Ir", "Ir", "Ir", "Ir", "Ir", "Ir", "Ge", "Ge", "Ge", "Ge", "Ge", "Ge", "Ge", "Ge", "Ge", "Ge", "Ir", "Ir", "Ir", "Ir", "Ir", "Ir", "Ir", "Ir", "Ir", "Ir", "Ge", "Ge", "Ge", "Ge", "Ge", "Ge", "Ge", "Ge", "Ge", "Ge", "Ir", "Ir", "Ir", "Ir", "Ir"], "cartesian_positions_angstrom": [[-2.119, 2.24, -16.018], [1.218, 3.863, -16.003], [-1.24, 8.936, -15.956], [-4.597, 7.28, -15.9], [-3.78, 13.927, -15.903], [0.384, 1.461, -15.347], [1.181, 8.224, -15.324], [-2.112, 6.58, -15.28], [-1.367, 13.335, -15.225], [-4.583, 11.544, -15.148], [0.562, 5.491, -14.33], [-2.803, 3.983, -14.182], [-1.946, 10.454, -14.15], [-4.57, 15.458, -14.103], [-5.155, 8.873, -14.016], [-0.763, 2.806, -13.579], [0.482, 9.805, -13.497], [-5.548, 12.994, -13.445], [-2.88, 7.932, -13.414], [-2.174, 14.7, -13.199], [-7.436, 9.001, -13.036], [-0.662, 12.422, -12.926], [1.475, 7.29, -12.869], [-1.26, 5.681, -12.756], [-3.823, 10.834, -12.675], [1.371, 3.036, -12.558], [2.758, 9.223, -12.404], [-0.768, 8.028, -12.401], [-4.061, 6.217, -12.267], [-3.584, 13.104, -12.235], [-0.388, 3.906, -11.518], [-0.02, 10.785, -11.44], [2.095, 6.09, -10.603], [-5.58, 10.368, -10.513], [-2.343, 10.357, -10.441], [-6.242, 6.276, -10.427], [-2.319, 6.15, -10.224], [-2.032, 2.087, -10.08], [-6.254, 8.38, -8.975], [-6.194, 12.464, -8.975], [-2.075, 12.524, -8.907], [-2.146, 8.312, -8.874], [2.112, 8.182, -8.86], [-2.127, 4.184, -8.613], [0.011, 0.006, -7.404], [0.102, 4.182, -7.396], [-0.002, 8.308, -7.428], [-0.102, 12.511, -7.293], [-4.214, 8.344, -7.38], [-4.159, 12.58, -7.427], [0.02, 2.089, -5.919], [0.012, 6.254, -5.9], [-0.014, 10.381, -5.903], [-4.192, 6.279, -5.878], [-4.18, 10.466, -5.935], [-4.16, 14.627, -5.902], [-6.262, 6.262, -4.428], [-6.262, 10.436, -4.428], [2.087, 6.262, -4.428], [-2.087, 2.087, -4.428], [-2.087, 6.262, -4.428], [-2.087, 10.436, -4.428], [-6.262, 8.349, -2.952], [2.087, 4.174, -2.952], [2.087, 8.349, -2.952], [-2.087, 4.174, -2.952], [-2.087, 8.349, -2.952], [-2.087, 12.524, -2.952], [0.0, 12.524, -1.476], [-4.174, 8.349, -1.476], [-4.174, 12.524, -1.476], [0.0, 0.0, -1.476], [0.0, 4.174, -1.476], [0.0, 8.349, -1.476], [-4.174, 6.262, 0.0], [-4.174, 10.436, 0.0], [-4.174, 14.611, 0.0], [0.0, 2.087, 0.0], [0.0, 6.262, 0.0], [0.0, 10.436, 0.0], [-2.087, 2.087, 1.476], [-2.087, 6.262, 1.476], [-2.087, 10.436, 1.476], [-2.087, 14.611, 1.476], [-6.262, 10.436, 1.476], [2.087, 6.262, 1.476], [-2.087, 4.174, 2.952], [-2.087, 8.349, 2.952], [-2.087, 12.524, 2.952], [-6.262, 8.349, 2.952], [2.087, 4.174, 2.952], [2.087, 8.349, 2.952], [0.0, 0.0, 4.428], [0.0, 4.174, 4.428], [0.0, 8.349, 4.428], [-4.174, 4.174, 4.428], [-4.174, 8.349, 4.428], [-4.174, 12.524, 4.428], [0.081, 2.065, 5.936], [0.06, 6.252, 5.9], [-0.011, 10.429, 5.903], [-4.121, 6.268, 5.892], [-4.21, 10.456, 5.862], [-4.307, 14.622, 5.975], [-2.107, 14.641, 7.237], [-6.172, 10.487, 7.476], [1.965, 6.297, 7.625], [-2.049, 1.934, 7.321], [-2.002, 6.212, 7.354], [-2.163, 10.396, 7.312], [-2.09, 4.044, 8.709], [-1.956, 8.332, 8.776], [-2.237, 12.59, 8.718], [-5.774, 8.306, 8.808], [1.96, 8.411, 9.053], [1.664, 4.124, 9.121], [-0.072, 12.173, 9.923], [-7.364, 8.927, 10.166], [-0.171, 9.104, 10.415], [-3.752, 8.007, 10.468], [-0.453, 3.29, 10.524], [-3.21, 13.988, 10.649], [-5.598, 12.996, 10.95], [2.587, 8.252, 11.658], [-3.154, 11.256, 11.96], [-0.709, 6.276, 11.916], [-6.499, 9.796, 11.946], [-4.107, 5.108, 12.094], [-7.381, 7.668, 12.356], [-0.556, 11.037, 12.448], [1.568, 5.864, 12.513], [-1.897, 4.245, 12.695], [-4.468, 9.096, 12.725], [-5.688, 11.687, 12.87], [-0.209, 1.927, 12.925], [-2.741, 6.823, 12.899], [0.121, 8.212, 12.969], [-2.0, 13.442, 13.094], [1.454, 10.46, 13.676], [-2.041, 9.182, 13.735], [-4.51, 14.221, 13.751], [0.374, 4.167, 13.874], [-5.419, 7.269, 13.933], [-7.981, 8.625, 14.784], [-1.26, 11.853, 14.834], [1.149, 6.93, 14.874], [-4.748, 10.345, 14.935], [-2.202, 5.336, 14.946], [-3.771, 12.63, 15.495], [1.244, 2.605, 15.614], [-1.271, 7.623, 15.616], [2.108, 9.248, 15.636], [-4.608, 5.866, 15.724], [-0.009, 5.11, 16.132], [-2.528, 10.105, 16.039], [3.347, 6.799, 16.048], [-3.304, 3.42, 16.074], [-5.857, 8.424, 16.112], [-5.888, 12.764, 16.854], [-0.053, 9.398, 16.873], [-2.626, 14.384, 16.88], [-0.906, 2.725, 16.896], [-3.404, 7.702, 16.892], [-6.617, 10.008, 17.926], [-0.784, 6.673, 17.94], [-3.273, 11.626, 17.88], [2.601, 8.279, 17.958], [-4.066, 4.891, 17.984], [-4.177, 9.257, 18.636], [1.652, 5.923, 18.67], [-0.846, 10.908, 18.679], [-7.503, 7.603, 18.656], [-1.651, 4.266, 18.71], [-5.4, 11.789, 19.165], [0.447, 8.446, 19.192], [-2.088, 13.416, 19.16], [-0.41, 1.771, 19.199], [-2.912, 6.752, 19.235], [0.486, 4.158, 19.973], [-2.024, 9.094, 19.936], [-4.544, 14.195, 19.907], [1.312, 10.831, 19.965], [-5.36, 7.457, 19.928], [-4.668, 10.213, 20.945], [1.216, 6.901, 20.996], [-1.306, 11.849, 20.976], [-8.006, 8.585, 20.974], [-2.125, 5.219, 21.037], [1.254, 2.633, 21.777], [-1.166, 7.648, 21.828], [-3.744, 12.631, 21.663], [2.121, 9.315, 21.778], [-4.61, 5.9, 21.743]]}, "structure_relaxed_in_r2scan": {"lattice_angstrom": [[4.174, 8.349, 0.0], [-8.349, 8.349, 0.0], [4.628, -2.177, 38.182]], "species": ["Ir", "Ir", "Ir", "Ir", "Ir", "Ge", "Ge", "Ge", "Ge", "Ge", "Ge", "Ge", "Ge", "Ge", "Ge", "Ir", "Ir", "Ir", "Ir", "Ir", "Ir", "Ir", "Ir", "Ir", "Ir", "P", "P", "P", "P", "P", "P", "P", "In", "In", "In", "In", "In", "In", "P", "P", "P", "P", "P", "P", "In", "In", "In", "In", "In", "In", "P", "P", "P", "P", "P", "P", "In", "In", "In", "In", "In", "In", "P", "P", "P", "P", "P", "P", "In", "In", "In", "In", "In", "In", "P", "P", "P", "P", "P", "P", "In", "In", "In", "In", "In", "In", "P", "P", "P", "P", "P", "P", "In", "In", "In", "In", "In", "In", "P", "P", "P", "P", "P", "P", "In", "In", "In", "In", "In", "In", "P", "P", "P", "P", "P", "P", "In", "P", "In", "In", "In", "In", "P", "In", "In", "P", "P", "P", "Ir", "Ir", "Ir", "Ir", "Ir", "Ir", "Ir", "Ir", "Ir", "Ir", "Ge", "Ge", "Ge", "Ge", "Ge", "Ge", "Ge", "Ge", "Ge", "Ge", "Ir", "Ir", "Ir", "Ir", "Ir", "Ir", "Ir", "Ir", "Ir", "Ir", "Ge", "Ge", "Ge", "Ge", "Ge", "Ge", "Ge", "Ge", "Ge", "Ge", "Ir", "Ir", "Ir", "Ir", "Ir", "Ir", "Ir", "Ir", "Ir", "Ir", "Ge", "Ge", "Ge", "Ge", "Ge", "Ge", "Ge", "Ge", "Ge", "Ge", "Ir", "Ir", "Ir", "Ir", "Ir"], "cartesian_positions_angstrom": [[-2.146, 2.275, -15.998], [1.213, 3.904, -15.987], [-1.274, 8.976, -15.915], [-4.639, 7.319, -15.848], [-3.795, 13.943, -15.889], [0.354, 1.486, -15.364], [1.135, 8.279, -15.392], [-2.178, 6.631, -15.304], [-1.371, 13.33, -15.25], [-4.614, 11.59, -15.17], [0.512, 5.514, -14.342], [-2.784, 3.997, -14.223], [-1.965, 10.559, -14.161], [-4.541, 15.505, -14.117], [-5.185, 8.921, -14.014], [-0.697, 2.875, -13.598], [0.428, 9.756, -13.474], [-5.563, 13.039, -13.422], [-2.882, 7.927, -13.382], [-2.2, 14.687, -13.207], [-7.432, 9.039, -13.027], [-0.61, 12.42, -12.944], [1.501, 7.302, -12.89], [-1.291, 5.582, -12.715], [-3.864, 10.828, -12.678], [1.399, 3.031, -12.559], [2.653, 9.332, -12.481], [-0.78, 7.984, -12.472], [-4.118, 6.261, -12.251], [-3.604, 13.107, -12.241], [-0.373, 3.873, -11.468], [0.009, 10.826, -11.421], [2.208, 6.021, -10.669], [-5.565, 10.329, -10.485], [-2.331, 10.35, -10.479], [-6.194, 6.276, -10.413], [-2.31, 6.13, -10.219], [-2.009, 2.132, -10.061], [-6.247, 8.371, -8.952], [-6.192, 12.443, -8.966], [-2.079, 12.513, -8.916], [-2.127, 8.313, -8.885], [2.129, 8.175, -8.93], [-2.148, 4.188, -8.57], [-0.001, -0.006, -7.413], [0.102, 4.185, -7.381], [0.024, 8.305, -7.451], [-0.13, 12.509, -7.276], [-4.19, 8.34, -7.375], [-4.152, 12.588, -7.425], [0.016, 2.081, -5.921], [0.016, 6.265, -5.902], [-0.013, 10.37, -5.902], [-4.192, 6.28, -5.868], [-4.175, 10.468, -5.933], [-4.164, 14.631, -5.897], [-6.262, 6.262, -4.428], [-6.262, 10.436, -4.428], [2.087, 6.262, -4.428], [-2.087, 2.087, -4.428], [-2.087, 6.262, -4.428], [-2.087, 10.436, -4.428], [-6.262, 8.349, -2.952], [2.087, 4.174, -2.952], [2.087, 8.349, -2.952], [-2.087, 4.174, -2.952], [-2.087, 8.349, -2.952], [-2.087, 12.524, -2.952], [0.0, 12.524, -1.476], [-4.174, 8.349, -1.476], [-4.174, 12.524, -1.476], [0.0, 0.0, -1.476], [0.0, 4.174, -1.476], [0.0, 8.349, -1.476], [-4.174, 6.262, 0.0], [-4.174, 10.436, 0.0], [-4.174, 14.611, 0.0], [0.0, 2.087, 0.0], [0.0, 6.262, 0.0], [0.0, 10.436, 0.0], [-2.087, 2.087, 1.476], [-2.087, 6.262, 1.476], [-2.087, 10.436, 1.476], [-2.087, 14.611, 1.476], [-6.262, 10.436, 1.476], [2.087, 6.262, 1.476], [-2.087, 4.174, 2.952], [-2.087, 8.349, 2.952], [-2.087, 12.524, 2.952], [-6.262, 8.349, 2.952], [2.087, 4.174, 2.952], [2.087, 8.349, 2.952], [0.0, 0.0, 4.428], [0.0, 4.174, 4.428], [0.0, 8.349, 4.428], [-4.174, 4.174, 4.428], [-4.174, 8.349, 4.428], [-4.174, 12.524, 4.428], [0.094, 2.069, 5.94], [0.058, 6.255, 5.901], [-0.006, 10.429, 5.911], [-4.115, 6.267, 5.892], [-4.203, 10.454, 5.86], [-4.309, 14.624, 5.97], [-2.1, 14.628, 7.228], [-6.155, 10.466, 7.484], [1.955, 6.285, 7.637], [-2.037, 1.949, 7.333], [-1.999, 6.234, 7.369], [-2.16, 10.392, 7.322], [-2.083, 4.067, 8.724], [-1.988, 8.342, 8.814], [-2.278, 12.59, 8.722], [-5.757, 8.28, 8.826], [1.97, 8.413, 9.056], [1.638, 4.1, 9.136], [-0.093, 12.123, 9.893], [-7.367, 8.863, 10.174], [-0.17, 9.126, 10.406], [-3.767, 7.892, 10.521], [-0.485, 3.252, 10.557], [-3.194, 14.005, 10.677], [-5.58, 12.983, 10.934], [2.565, 8.269, 11.664], [-3.139, 11.263, 11.895], [-0.723, 6.24, 11.962], [-6.503, 9.77, 11.951], [-4.104, 5.111, 12.057], [-7.431, 7.665, 12.405], [-0.56, 11.01, 12.462], [1.556, 5.834, 12.479], [-1.94, 4.223, 12.75], [-4.429, 9.094, 12.771], [-5.662, 11.662, 12.842], [-0.225, 1.926, 12.958], [-2.756, 6.822, 12.917], [0.143, 8.177, 12.952], [-1.986, 13.431, 13.081], [1.451, 10.417, 13.675], [-2.005, 9.204, 13.719], [-4.544, 14.232, 13.78], [0.368, 4.178, 13.872], [-5.453, 7.271, 13.928], [-7.97, 8.594, 14.833], [-1.261, 11.839, 14.842], [1.137, 6.971, 14.915], [-4.752, 10.404, 14.933], [-2.193, 5.361, 14.972], [-3.749, 12.644, 15.502], [1.247, 2.612, 15.581], [-1.256, 7.646, 15.599], [2.119, 9.267, 15.648], [-4.634, 5.85, 15.699], [-0.001, 5.123, 16.126], [-2.546, 10.093, 16.023], [3.328, 6.794, 16.083], [-3.278, 3.436, 16.053], [-5.798, 8.454, 16.089], [-5.879, 12.742, 16.849], [-0.039, 9.402, 16.872], [-2.623, 14.395, 16.876], [-0.872, 2.73, 16.889], [-3.391, 7.679, 16.874], [-6.602, 9.995, 17.905], [-0.779, 6.667, 17.933], [-3.271, 11.63, 17.873], [2.604, 8.284, 17.978], [-4.055, 4.883, 17.968], [-4.148, 9.256, 18.613], [1.664, 5.922, 18.657], [-0.842, 10.915, 18.658], [-7.499, 7.597, 18.623], [-1.636, 4.265, 18.683], [-5.401, 11.774, 19.161], [0.443, 8.441, 19.186], [-2.065, 13.409, 19.149], [-0.382, 1.768, 19.186], [-2.913, 6.739, 19.216], [0.503, 4.156, 19.931], [-2.007, 9.078, 19.894], [-4.531, 14.18, 19.872], [1.324, 10.826, 19.92], [-5.356, 7.461, 19.898], [-4.631, 10.19, 20.908], [1.222, 6.89, 20.975], [-1.3, 11.868, 20.963], [-7.98, 8.573, 20.948], [-2.109, 5.216, 21.011], [1.268, 2.643, 21.719], [-1.152, 7.652, 21.783], [-3.764, 12.623, 21.639], [2.134, 9.303, 21.717], [-4.592, 5.88, 21.706]]}}, {"contact_face": "(110)", "contact_strains_percent": [5.1, -0.3], "area_angstrom2": 87.1, "formula": "Ge36In40Ir32P43", "electron_barrier_eV": 0.49, "hole_barrier_eV": 0.85, "interface_energy_J_per_m2": 0.89, "k_mesh": [4, 4, 1], "largest_force_eV_per_angstrom": 0.045, "relaxation_settled": true, "thickest_mixed_layer_angstrom": 0.0, "contact_atoms": 68, "contact_atoms_over_3.6_angstrom_from_the_semiconductors": 42, "structure_from_the_learned_potential": {"lattice_angstrom": [[4.174, 8.349, 0.0], [-8.349, 4.174, 0.0], [-0.035, -4.823, 37.332]], "species": ["Ge", "Ge", "Ge", "Ge", "Ir", "Ir", "Ir", "Ir", "Ge", "Ge", "Ge", "Ge", "Ir", "Ir", "Ge", "Ir", "Ge", "Ge", "Ge", "P", "P", "P", "In", "In", "In", "In", "In", "P", "P", "P", "P", "P", "In", "In", "In", "In", "In", "P", "P", "P", "P", "P", "In", "In", "In", "In", "In", "P", "P", "P", "P", "P", "In", "In", "In", "In", "In", "P", "P", "P", "P", "P", "In", "In", "In", "In", "In", "P", "P", "P", "P", "P", "In", "In", "In", "In", "In", "P", "P", "P", "P", "P", "In", "In", "In", "In", "In", "P", "P", "P", "P", "P", "In", "In", "In", "In", "In", "P", "P", "P", "P", "P", "Ir", "Ge", "Ge", "Ge", "Ge", "Ir", "Ir", "Ir", "Ir", "Ge", "Ge", "Ge", "Ge", "Ir", "Ir", "Ir", "Ir", "Ge", "Ge", "Ge", "Ge", "Ir", "Ir", "Ir", "Ir", "Ge", "Ge", "Ge", "Ge", "Ir", "Ir", "Ir", "Ir", "Ge", "Ge", "Ge", "Ge", "Ir", "Ir", "Ir", "Ir", "Ge", "Ge", "Ge", "Ge", "Ir", "Ir", "Ir", "Ir"], "cartesian_positions_angstrom": [[0.932, 6.07, -15.437], [-5.463, 3.906, -15.49], [0.412, 9.91, -15.264], [-5.696, 7.77, -15.18], [-4.15, 5.835, -14.696], [-0.039, 3.942, -14.729], [2.289, 7.999, -14.635], [-2.077, 10.081, -14.598], [-0.204, 1.473, -14.092], [-2.066, 7.473, -13.926], [-4.169, 10.912, -13.706], [-2.193, 4.526, -13.633], [-2.53, 2.058, -13.184], [-4.357, 8.235, -13.117], [1.431, 3.995, -12.752], [-0.224, 6.047, -12.709], [0.876, 8.147, -12.666], [-5.185, 4.997, -12.626], [-4.961, 2.508, -12.596], [-7.374, 5.891, -12.049], [-4.328, 10.044, -11.597], [-4.157, 6.672, -11.404], [-1.949, 2.135, -10.6], [1.725, 6.211, -10.507], [-1.781, 6.225, -10.525], [-2.071, 10.339, -10.357], [-6.1, 6.308, -9.783], [2.055, 8.38, -9.029], [-2.042, 4.147, -8.962], [-2.012, 8.264, -8.876], [-6.248, 4.038, -8.744], [1.986, 4.358, -8.697], [0.048, 8.383, -7.418], [-4.097, 4.137, -7.384], [-4.119, 8.378, -7.404], [-0.084, -0.036, -7.428], [-0.102, 4.184, -7.296], [-4.152, 2.076, -5.89], [-4.166, 6.26, -5.938], [-4.176, 10.439, -5.902], [-0.017, 2.047, -5.913], [-0.007, 6.306, -5.893], [2.087, 6.262, -4.428], [-2.087, 2.087, -4.428], [-2.087, 6.262, -4.428], [-2.087, 10.436, -4.428], [-6.262, 6.262, -4.428], [2.087, 8.349, -2.952], [-2.087, 4.174, -2.952], [-2.087, 8.349, -2.952], [-6.262, 4.174, -2.952], [2.087, 4.174, -2.952], [-4.174, 8.349, -1.476], [0.0, 0.0, -1.476], [0.0, 4.174, -1.476], [0.0, 8.349, -1.476], [-4.174, 4.174, -1.476], [-4.174, 10.436, 0.0], [0.0, 2.087, 0.0], [0.0, 6.262, 0.0], [-4.174, 2.087, 0.0], [-4.174, 6.262, 0.0], [-2.087, 6.262, 1.476], [-2.087, 10.436, 1.476], [-6.262, 6.262, 1.476], [2.087, 6.262, 1.476], [-2.087, 2.087, 1.476], [-2.087, 8.349, 2.952], [-6.262, 4.174, 2.952], [2.087, 4.174, 2.952], [2.087, 8.349, 2.952], [-2.087, 4.174, 2.952], [0.0, 4.174, 4.428], [0.0, 8.349, 4.428], [-4.174, 4.174, 4.428], [-4.174, 8.349, 4.428], [0.0, 0.0, 4.428], [0.001, 6.279, 5.884], [-4.246, 2.094, 5.918], [-4.208, 6.254, 5.902], [-4.095, 10.428, 5.924], [0.011, 2.071, 5.922], [-6.259, 6.133, 7.434], [2.123, 6.27, 7.295], [-2.137, 2.12, 7.318], [-2.107, 6.353, 7.322], [-2.074, 10.451, 7.543], [2.098, 8.351, 8.747], [-2.017, 4.261, 8.728], [-6.254, 8.338, 8.74], [-2.166, 8.308, 8.997], [-6.293, 4.141, 9.111], [0.06, 3.69, 10.152], [0.059, 7.895, 10.227], [-3.995, 4.405, 10.347], [-4.374, 8.429, 10.455], [-0.233, 0.229, 10.538], [-4.919, 10.514, 11.889], [-4.258, 6.397, 11.978], [-2.531, 2.958, 12.056], [0.31, 9.566, 12.162], [1.164, 6.472, 12.314], [-0.342, 2.296, 12.321], [-1.928, 6.309, 12.882], [-7.338, 4.602, 13.27], [0.79, 4.207, 13.372], [-1.35, 10.188, 13.591], [-5.744, 6.353, 13.738], [0.595, 8.153, 13.953], [-3.715, 10.518, 13.913], [-1.84, 4.088, 13.975], [-1.706, 1.495, 14.489], [-3.864, 8.043, 14.5], [-4.036, 4.923, 14.79], [2.531, 7.03, 14.957], [-6.091, 8.67, 15.369], [-3.988, 2.337, 15.418], [-1.964, 6.632, 15.343], [-8.096, 4.492, 15.608], [-0.34, 4.691, 15.957], [-2.364, 10.906, 16.107], [-0.663, 8.53, 16.276], [-6.896, 6.531, 16.303], [-5.23, 4.484, 16.9], [0.975, 6.615, 16.785], [-3.209, 8.708, 16.884], [-1.108, 2.482, 16.818], [-3.329, 6.146, 17.408], [2.922, 8.262, 17.549], [-5.428, 9.469, 17.752], [-3.284, 3.232, 17.775], [-5.531, 6.898, 18.312], [0.718, 9.03, 18.288], [-3.455, 11.13, 18.406], [-1.366, 4.908, 18.328], [-1.804, 9.165, 18.909], [0.239, 2.882, 18.887], [-6.305, 4.724, 19.288], [-0.05, 6.834, 19.232], [-4.658, 2.739, 19.821], [1.559, 4.81, 19.787], [-2.611, 6.988, 19.794], [-0.5, 0.699, 19.883], [-2.751, 4.398, 20.354], [-4.903, 10.656, 20.348], [-4.793, 7.74, 20.609], [1.475, 9.8, 20.684], [-4.938, 5.152, 21.346], [1.291, 7.233, 21.301], [-2.921, 9.441, 21.268], [-0.804, 3.12, 21.279]]}, "structure_relaxed_in_r2scan": {"lattice_angstrom": [[4.174, 8.349, 0.0], [-8.349, 4.174, 0.0], [-0.077, -4.699, 37.26]], "species": ["Ge", "Ge", "Ge", "Ge", "Ir", "Ir", "Ir", "Ir", "Ge", "Ge", "Ge", "Ge", "Ir", "Ir", "Ge", "Ir", "Ge", "Ge", "Ge", "P", "P", "P", "In", "In", "In", "In", "In", "P", "P", "P", "P", "P", "In", "In", "In", "In", "In", "P", "P", "P", "P", "P", "In", "In", "In", "In", "In", "P", "P", "P", "P", "P", "In", "In", "In", "In", "In", "P", "P", "P", "P", "P", "In", "In", "In", "In", "In", "P", "P", "P", "P", "P", "In", "In", "In", "In", "In", "P", "P", "P", "P", "P", "In", "In", "In", "In", "In", "P", "P", "P", "P", "P", "In", "In", "In", "In", "In", "P", "P", "P", "P", "P", "Ir", "Ge", "Ge", "Ge", "Ge", "Ir", "Ir", "Ir", "Ir", "Ge", "Ge", "Ge", "Ge", "Ir", "Ir", "Ir", "Ir", "Ge", "Ge", "Ge", "Ge", "Ir", "Ir", "Ir", "Ir", "Ge", "Ge", "Ge", "Ge", "Ir", "Ir", "Ir", "Ir", "Ge", "Ge", "Ge", "Ge", "Ir", "Ir", "Ir", "Ir", "Ge", "Ge", "Ge", "Ge", "Ir", "Ir", "Ir", "Ir"], "cartesian_positions_angstrom": [[0.933, 6.043, -15.404], [-5.487, 3.866, -15.515], [0.386, 9.893, -15.259], [-5.754, 7.75, -15.142], [-4.198, 5.827, -14.746], [-0.074, 3.905, -14.734], [2.277, 8.003, -14.616], [-2.06, 10.07, -14.557], [-0.176, 1.45, -14.085], [-2.057, 7.467, -13.896], [-4.157, 10.911, -13.676], [-2.205, 4.588, -13.679], [-2.512, 2.127, -13.223], [-4.358, 8.241, -13.142], [1.409, 3.995, -12.744], [-0.193, 6.069, -12.699], [0.882, 8.181, -12.668], [-5.118, 5.016, -12.611], [-4.941, 2.513, -12.585], [-7.34, 5.862, -12.051], [-4.333, 10.055, -11.578], [-4.154, 6.703, -11.374], [-1.974, 2.12, -10.602], [1.713, 6.183, -10.523], [-1.785, 6.229, -10.536], [-2.095, 10.364, -10.354], [-6.092, 6.33, -9.765], [2.056, 8.364, -9.045], [-2.049, 4.147, -8.98], [-2.002, 8.276, -8.888], [-6.246, 4.055, -8.741], [1.981, 4.368, -8.678], [0.053, 8.388, -7.419], [-4.097, 4.139, -7.38], [-4.108, 8.376, -7.409], [-0.086, -0.028, -7.429], [-0.113, 4.182, -7.291], [-4.153, 2.079, -5.888], [-4.166, 6.263, -5.936], [-4.175, 10.44, -5.906], [-0.02, 2.05, -5.907], [-0.01, 6.309, -5.892], [2.087, 6.262, -4.428], [-2.087, 2.087, -4.428], [-2.087, 6.262, -4.428], [-2.087, 10.436, -4.428], [-6.262, 6.262, -4.428], [2.087, 8.349, -2.952], [-2.087, 4.174, -2.952], [-2.087, 8.349, -2.952], [-6.262, 4.174, -2.952], [2.087, 4.174, -2.952], [-4.174, 8.349, -1.476], [0.0, 0.0, -1.476], [0.0, 4.174, -1.476], [0.0, 8.349, -1.476], [-4.174, 4.174, -1.476], [-4.174, 10.436, 0.0], [0.0, 2.087, 0.0], [0.0, 6.262, 0.0], [-4.174, 2.087, 0.0], [-4.174, 6.262, 0.0], [-2.087, 6.262, 1.476], [-2.087, 10.436, 1.476], [-6.262, 6.262, 1.476], [2.087, 6.262, 1.476], [-2.087, 2.087, 1.476], [-2.087, 8.349, 2.952], [-6.262, 4.174, 2.952], [2.087, 4.174, 2.952], [2.087, 8.349, 2.952], [-2.087, 4.174, 2.952], [0.0, 4.174, 4.428], [0.0, 8.349, 4.428], [-4.174, 4.174, 4.428], [-4.174, 8.349, 4.428], [0.0, 0.0, 4.428], [0.009, 6.28, 5.881], [-4.233, 2.094, 5.914], [-4.202, 6.253, 5.9], [-4.085, 10.429, 5.92], [0.021, 2.074, 5.919], [-6.249, 6.131, 7.446], [2.133, 6.255, 7.296], [-2.126, 2.131, 7.32], [-2.096, 6.346, 7.325], [-2.057, 10.452, 7.543], [2.136, 8.356, 8.735], [-2.017, 4.266, 8.747], [-6.245, 8.33, 8.756], [-2.142, 8.302, 8.997], [-6.28, 4.138, 9.128], [0.058, 3.696, 10.177], [0.105, 7.93, 10.188], [-3.988, 4.402, 10.362], [-4.342, 8.429, 10.446], [-0.219, 0.212, 10.563], [-4.907, 10.492, 11.89], [-4.203, 6.413, 11.99], [-2.566, 2.931, 12.076], [0.281, 9.533, 12.18], [1.171, 6.433, 12.284], [-0.389, 2.285, 12.343], [-1.899, 6.374, 12.974], [-7.379, 4.647, 13.342], [0.786, 4.206, 13.338], [-1.363, 10.244, 13.579], [-5.702, 6.37, 13.752], [0.576, 8.102, 13.947], [-3.717, 10.509, 13.922], [-1.85, 4.117, 13.944], [-1.667, 1.466, 14.494], [-3.842, 8.029, 14.567], [-4.051, 4.879, 14.807], [2.517, 7.007, 14.964], [-6.109, 8.645, 15.348], [-3.999, 2.269, 15.412], [-1.949, 6.583, 15.425], [-8.087, 4.409, 15.68], [-0.332, 4.608, 15.922], [-2.36, 10.821, 16.099], [-0.645, 8.501, 16.323], [-6.88, 6.475, 16.295], [-5.251, 4.418, 16.936], [0.931, 6.569, 16.79], [-3.221, 8.662, 16.951], [-1.123, 2.43, 16.843], [-3.378, 6.085, 17.381], [2.887, 8.204, 17.554], [-5.447, 9.45, 17.732], [-3.29, 3.212, 17.77], [-5.542, 6.89, 18.31], [0.728, 8.998, 18.363], [-3.454, 11.144, 18.398], [-1.389, 4.898, 18.287], [-1.778, 9.192, 18.89], [0.256, 2.893, 18.855], [-6.346, 4.764, 19.294], [-0.128, 6.823, 19.207], [-4.687, 2.78, 19.825], [1.514, 4.828, 19.765], [-2.68, 7.03, 19.695], [-0.526, 0.736, 19.856], [-2.78, 4.47, 20.324], [-4.961, 10.689, 20.289], [-4.815, 7.812, 20.574], [1.488, 9.915, 20.664], [-4.949, 5.234, 21.349], [1.242, 7.312, 21.229], [-2.953, 9.526, 21.177], [-0.823, 3.209, 21.22]]}}, {"contact_face": "(100)", "contact_strains_percent": [-1.9, -5.1], "area_angstrom2": 104.6, "formula": "Ge45In48Ir50P55", "electron_barrier_eV": 0.39, "hole_barrier_eV": 0.95, "interface_energy_J_per_m2": 0.59, "rough_electron_barriers_at_the_semiconductors_upper_and_lower_faces_from_the_field_in_its_middle_eV": [0.29, 0.48], "k_mesh": [4, 2, 1], "largest_force_eV_per_angstrom": 0.115, "relaxation_settled": true, "thickest_mixed_layer_angstrom": 0.0, "contact_atoms": 95, "contact_atoms_over_3.6_angstrom_from_the_semiconductors": 58, "structure_from_the_learned_potential": {"lattice_angstrom": [[4.174, 8.349, 0.0], [-8.349, 8.349, 0.0], [-1.357, 1.005, 38.778]], "species": ["Ge", "Ge", "Ge", "Ge", "Ge", "Ge", "Ge", "Ge", "Ge", "Ge", "Ir", "Ir", "Ir", "Ir", "Ir", "Ir", "Ir", "Ir", "Ir", "Ir", "Ge", "Ge", "Ge", "Ge", "Ge", "P", "P", "P", "P", "P", "P", "In", "In", "In", "In", "In", "In", "P", "P", "P", "P", "P", "P", "In", "In", "In", "In", "In", "In", "P", "P", "P", "P", "P", "P", "In", "In", "In", "In", "In", "In", "P", "P", "P", "P", "P", "P", "In", "In", "In", "In", "In", "In", "P", "P", "P", "P", "P", "P", "In", "In", "In", "In", "In", "In", "P", "P", "P", "P", "P", "P", "In", "In", "In", "In", "In", "In", "P", "P", "P", "P", "P", "P", "In", "In", "In", "In", "In", "In", "P", "P", "P", "P", "P", "P", "In", "In", "In", "In", "In", "In", "P", "P", "P", "P", "P", "P", "P", "Ir", "Ir", "Ir", "Ir", "Ir", "Ir", "Ir", "Ir", "Ir", "Ir", "Ge", "Ge", "Ge", "Ge", "Ge", "Ge", "Ge", "Ge", "Ge", "Ge", "Ir", "Ir", "Ir", "Ir", "Ir", "Ir", "Ir", "Ir", "Ir", "Ir", "Ge", "Ge", "Ge", "Ge", "Ge", "Ge", "Ge", "Ge", "Ge", "Ge", "Ir", "Ir", "Ir", "Ir", "Ir", "Ir", "Ir", "Ir", "Ir", "Ir", "Ge", "Ge", "Ge", "Ge", "Ge", "Ge", "Ge", "Ge", "Ge", "Ge", "Ir", "Ir", "Ir", "Ir", "Ir", "Ir", "Ir", "Ir", "Ir", "Ir"], "cartesian_positions_angstrom": [[2.513, 4.959, -16.031], [0.758, 11.613, -15.959], [-4.274, 6.625, -15.993], [-5.15, 9.997, -15.954], [1.585, 8.3, -15.933], [-2.522, 12.466, -15.317], [-0.845, 5.81, -15.311], [-0.048, 2.473, -15.15], [-1.834, 9.183, -15.169], [-3.386, 15.772, -15.148], [1.478, 6.387, -14.29], [-2.654, 7.04, -14.136], [-5.331, 8.147, -14.128], [-4.577, 4.767, -14.151], [0.412, 9.799, -14.07], [-3.661, 10.628, -14.094], [-6.31, 11.71, -14.051], [-1.889, 3.844, -14.019], [3.183, 8.78, -14.002], [-4.249, 13.621, -14.0], [-0.381, 7.652, -13.188], [-7.04, 9.54, -13.024], [-1.358, 11.112, -13.026], [0.219, 4.622, -12.999], [-2.074, 14.469, -12.964], [3.007, 6.859, -12.669], [-3.659, 8.677, -12.689], [-3.026, 5.325, -12.615], [2.086, 10.312, -12.643], [-4.671, 11.911, -12.425], [-0.235, 6.238, -11.303], [-2.065, 10.466, -10.52], [-6.93, 10.328, -10.385], [-5.692, 6.288, -10.361], [2.094, 6.349, -10.262], [-1.481, 2.138, -10.188], [-2.605, 6.147, -10.149], [-6.256, 12.472, -8.97], [-2.119, 8.413, -8.939], [-2.095, 12.515, -8.929], [-6.238, 8.336, -8.883], [2.145, 8.401, -8.795], [-2.142, 4.098, -8.718], [0.065, -0.043, -7.333], [0.043, 4.214, -7.383], [-0.029, 8.362, -7.428], [-0.091, 12.467, -7.322], [-4.179, 8.42, -7.386], [-4.184, 12.507, -7.456], [0.019, 2.094, -5.914], [0.003, 6.291, -5.914], [-0.015, 10.392, -5.876], [-4.176, 6.281, -5.932], [-4.174, 10.472, -5.899], [-4.173, 14.557, -5.906], [-6.262, 6.262, -4.428], [-6.262, 10.436, -4.428], [2.087, 6.262, -4.428], [-2.087, 2.087, -4.428], [-2.087, 6.262, -4.428], [-2.087, 10.436, -4.428], [-6.262, 8.349, -2.952], [2.087, 4.174, -2.952], [2.087, 8.349, -2.952], [-2.087, 4.174, -2.952], [-2.087, 8.349, -2.952], [-2.087, 12.524, -2.952], [0.0, 12.524, -1.476], [-4.174, 8.349, -1.476], [-4.174, 12.524, -1.476], [0.0, 0.0, -1.476], [0.0, 4.174, -1.476], [0.0, 8.349, -1.476], [-4.174, 6.262, 0.0], [-4.174, 10.436, 0.0], [-4.174, 14.611, 0.0], [0.0, 2.087, 0.0], [0.0, 6.262, 0.0], [0.0, 10.436, 0.0], [-2.087, 2.087, 1.476], [-2.087, 6.262, 1.476], [-2.087, 10.436, 1.476], [-2.087, 14.611, 1.476], [-6.262, 10.436, 1.476], [2.087, 6.262, 1.476], [-2.087, 4.174, 2.952], [-2.087, 8.349, 2.952], [-2.087, 12.524, 2.952], [-6.262, 8.349, 2.952], [2.087, 4.174, 2.952], [2.087, 8.349, 2.952], [0.0, 0.0, 4.428], [0.0, 4.174, 4.428], [0.0, 8.349, 4.428], [-4.174, 4.174, 4.428], [-4.174, 8.349, 4.428], [-4.174, 12.524, 4.428], [-0.019, 2.083, 5.916], [-0.028, 6.257, 5.916], [-0.009, 10.434, 5.884], [-4.186, 6.272, 5.912], [-4.115, 10.428, 5.923], [-4.166, 14.615, 5.941], [-2.07, 14.524, 7.414], [-6.24, 10.423, 7.307], [2.066, 6.344, 7.371], [-2.127, 2.138, 7.372], [-2.116, 6.294, 7.408], [-2.031, 10.374, 7.434], [-6.251, 12.532, 8.759], [-2.331, 4.199, 8.86], [-6.193, 8.327, 8.83], [1.916, 8.427, 8.901], [-1.999, 12.442, 8.947], [-1.892, 8.331, 8.966], [-0.02, 0.163, 10.06], [-0.097, 4.394, 10.058], [-4.062, 8.319, 10.267], [-4.177, 12.275, 10.251], [-0.121, 12.112, 10.732], [0.057, 8.814, 10.801], [-6.464, 10.812, 11.603], [0.921, 6.006, 11.892], [-3.996, 6.344, 12.034], [-3.061, 10.153, 12.077], [-1.273, 3.449, 12.229], [-3.833, 13.547, 12.411], [3.587, 8.542, 12.477], [-0.907, 10.516, 12.906], [-4.184, 8.364, 13.032], [-3.094, 4.546, 13.08], [1.906, 9.961, 13.108], [0.911, 3.988, 13.13], [-4.724, 11.404, 13.117], [2.774, 6.468, 13.156], [0.097, 7.645, 13.196], [-1.677, 14.06, 13.265], [-6.857, 9.379, 13.318], [-1.03, 5.56, 14.097], [-1.96, 8.581, 14.101], [-2.479, 11.97, 14.235], [-3.28, 15.542, 14.335], [-0.225, 2.213, 14.468], [0.564, 11.169, 14.915], [-5.938, 12.978, 15.026], [-5.166, 9.618, 15.105], [1.578, 8.02, 15.066], [-4.291, 6.186, 15.107], [-1.534, 10.406, 15.971], [-2.582, 4.778, 16.016], [0.151, 4.157, 16.017], [-3.44, 8.234, 16.035], [3.331, 6.657, 16.041], [-4.203, 11.636, 16.018], [-0.675, 7.286, 16.034], [-2.325, 13.912, 16.09], [-7.356, 8.967, 16.154], [2.386, 10.082, 16.184], [-5.628, 7.594, 17.158], [-6.487, 11.062, 17.075], [1.144, 6.062, 17.132], [0.25, 9.27, 17.189], [-0.614, 12.51, 17.083], [-3.919, 13.471, 17.864], [3.545, 8.5, 17.919], [-1.371, 3.506, 17.905], [-2.271, 6.741, 17.822], [-3.124, 10.11, 17.86], [-1.722, 14.068, 18.92], [-6.785, 9.194, 18.925], [0.773, 4.165, 18.911], [-0.065, 7.444, 18.907], [-0.929, 10.79, 18.913], [2.728, 6.454, 18.943], [1.833, 9.855, 19.002], [-3.172, 4.749, 18.927], [-4.002, 8.08, 18.917], [-4.849, 11.474, 18.887], [-3.419, 15.478, 19.949], [-0.154, 2.146, 20.03], [-1.013, 5.441, 19.971], [-1.826, 8.764, 19.959], [-2.677, 12.083, 19.973], [2.395, 4.605, 20.722], [1.548, 7.98, 20.71], [0.651, 11.26, 20.75], [-4.27, 6.274, 20.736], [-5.192, 9.609, 20.696], [-2.3, 13.948, 21.726], [-7.372, 8.969, 21.786], [0.153, 3.993, 21.782], [-0.65, 7.275, 21.686], [-1.52, 10.603, 21.806], [3.295, 6.66, 21.786], [2.419, 9.985, 21.882], [-2.58, 4.891, 21.825], [-3.442, 8.345, 21.786], [-4.259, 11.578, 21.776]]}, "structure_relaxed_in_r2scan": {"lattice_angstrom": [[4.174, 8.349, 0.0], [-8.349, 8.349, 0.0], [-1.445, 0.861, 38.883]], "species": ["Ge", "Ge", "Ge", "Ge", "Ge", "Ge", "Ge", "Ge", "Ge", "Ge", "Ir", "Ir", "Ir", "Ir", "Ir", "Ir", "Ir", "Ir", "Ir", "Ir", "Ge", "Ge", "Ge", "Ge", "Ge", "P", "P", "P", "P", "P", "P", "In", "In", "In", "In", "In", "In", "P", "P", "P", "P", "P", "P", "In", "In", "In", "In", "In", "In", "P", "P", "P", "P", "P", "P", "In", "In", "In", "In", "In", "In", "P", "P", "P", "P", "P", "P", "In", "In", "In", "In", "In", "In", "P", "P", "P", "P", "P", "P", "In", "In", "In", "In", "In", "In", "P", "P", "P", "P", "P", "P", "In", "In", "In", "In", "In", "In", "P", "P", "P", "P", "P", "P", "In", "In", "In", "In", "In", "In", "P", "P", "P", "P", "P", "P", "In", "In", "In", "In", "In", "In", "P", "P", "P", "P", "P", "P", "P", "Ir", "Ir", "Ir", "Ir", "Ir", "Ir", "Ir", "Ir", "Ir", "Ir", "Ge", "Ge", "Ge", "Ge", "Ge", "Ge", "Ge", "Ge", "Ge", "Ge", "Ir", "Ir", "Ir", "Ir", "Ir", "Ir", "Ir", "Ir", "Ir", "Ir", "Ge", "Ge", "Ge", "Ge", "Ge", "Ge", "Ge", "Ge", "Ge", "Ge", "Ir", "Ir", "Ir", "Ir", "Ir", "Ir", "Ir", "Ir", "Ir", "Ir", "Ge", "Ge", "Ge", "Ge", "Ge", "Ge", "Ge", "Ge", "Ge", "Ge", "Ir", "Ir", "Ir", "Ir", "Ir", "Ir", "Ir", "Ir", "Ir", "Ir"], "cartesian_positions_angstrom": [[2.629, 5.099, -16.028], [0.821, 11.734, -15.915], [-4.184, 6.722, -15.995], [-5.122, 10.107, -16.012], [1.621, 8.381, -15.986], [-2.457, 12.575, -15.323], [-0.803, 5.916, -15.363], [0.017, 2.635, -15.128], [-1.778, 9.288, -15.184], [-3.32, 15.907, -15.237], [1.532, 6.512, -14.316], [-2.595, 7.125, -14.086], [-5.303, 8.255, -14.193], [-4.537, 4.852, -14.107], [0.455, 9.849, -14.104], [-3.62, 10.73, -14.093], [-6.26, 11.845, -14.065], [-1.844, 3.981, -13.925], [3.247, 8.904, -13.989], [-4.192, 13.773, -14.034], [-0.36, 7.753, -13.19], [-6.984, 9.648, -13.05], [-1.313, 11.172, -13.053], [0.291, 4.686, -12.983], [-2.036, 14.603, -13.054], [3.114, 6.995, -12.702], [-3.646, 8.806, -12.724], [-3.018, 5.459, -12.553], [2.1, 10.406, -12.648], [-4.586, 12.067, -12.459], [0.023, 6.349, -11.32], [-2.007, 10.455, -10.56], [-6.897, 10.338, -10.422], [-6.252, 6.264, -10.393], [2.316, 6.37, -10.253], [-1.389, 2.111, -10.166], [-2.207, 6.137, -10.153], [-6.218, 12.472, -8.99], [-2.152, 8.399, -8.947], [-2.099, 12.489, -8.92], [-6.28, 8.337, -8.877], [2.131, 8.406, -8.772], [-2.131, 4.09, -8.72], [0.035, -0.031, -7.303], [0.078, 4.219, -7.408], [-0.045, 8.342, -7.427], [-0.078, 12.493, -7.327], [-4.202, 8.376, -7.394], [-4.194, 12.49, -7.432], [0.02, 2.114, -5.906], [0.0, 6.282, -5.907], [-0.019, 10.399, -5.894], [-4.179, 6.276, -5.915], [-4.175, 10.442, -5.904], [-4.174, 14.553, -5.893], [-6.262, 6.262, -4.428], [-6.262, 10.436, -4.428], [2.087, 6.262, -4.428], [-2.087, 2.087, -4.428], [-2.087, 6.262, -4.428], [-2.087, 10.436, -4.428], [-6.262, 8.349, -2.952], [2.087, 4.174, -2.952], [2.087, 8.349, -2.952], [-2.087, 4.174, -2.952], [-2.087, 8.349, -2.952], [-2.087, 12.524, -2.952], [0.0, 12.524, -1.476], [-4.174, 8.349, -1.476], [-4.174, 12.524, -1.476], [0.0, 0.0, -1.476], [0.0, 4.174, -1.476], [0.0, 8.349, -1.476], [-4.174, 6.262, 0.0], [-4.174, 10.436, 0.0], [-4.174, 14.611, 0.0], [0.0, 2.087, 0.0], [0.0, 6.262, 0.0], [0.0, 10.436, 0.0], [-2.087, 2.087, 1.476], [-2.087, 6.262, 1.476], [-2.087, 10.436, 1.476], [-2.087, 14.611, 1.476], [-6.262, 10.436, 1.476], [2.087, 6.262, 1.476], [-2.087, 4.174, 2.952], [-2.087, 8.349, 2.952], [-2.087, 12.524, 2.952], [-6.262, 8.349, 2.952], [2.087, 4.174, 2.952], [2.087, 8.349, 2.952], [0.0, 0.0, 4.428], [0.0, 4.174, 4.428], [0.0, 8.349, 4.428], [-4.174, 4.174, 4.428], [-4.174, 8.349, 4.428], [-4.174, 12.524, 4.428], [-0.019, 2.087, 5.909], [-0.038, 6.255, 5.911], [0.009, 10.436, 5.882], [-4.146, 6.27, 5.905], [-4.113, 10.431, 5.918], [-4.171, 14.62, 5.915], [-2.058, 14.544, 7.359], [-6.244, 10.439, 7.31], [2.062, 6.341, 7.354], [-2.111, 2.154, 7.393], [-2.099, 6.275, 7.456], [-2.019, 10.366, 7.429], [-6.207, 12.549, 8.769], [-2.274, 4.187, 8.944], [-6.212, 8.32, 8.793], [1.884, 8.42, 8.883], [-1.94, 12.478, 8.875], [-1.895, 8.336, 8.988], [-0.047, 0.106, 10.032], [-0.018, 4.425, 10.112], [-4.096, 8.361, 10.241], [-4.099, 12.203, 10.204], [-0.168, 12.193, 10.775], [0.077, 8.87, 10.838], [-6.421, 10.743, 11.595], [0.832, 5.991, 11.99], [-3.979, 6.363, 12.057], [-3.11, 10.246, 12.05], [-1.378, 3.41, 12.28], [-3.832, 13.494, 12.39], [3.571, 8.463, 12.464], [-0.964, 10.575, 12.894], [-4.229, 8.414, 12.954], [-3.09, 4.603, 13.171], [1.875, 9.858, 13.081], [0.834, 3.886, 13.071], [-4.803, 11.401, 13.189], [2.767, 6.398, 13.131], [-0.008, 7.679, 13.234], [-1.688, 13.972, 13.26], [-6.911, 9.298, 13.305], [-1.028, 5.535, 14.176], [-2.057, 8.59, 14.133], [-2.551, 11.938, 14.337], [-3.303, 15.459, 14.383], [-0.265, 2.147, 14.508], [0.54, 11.102, 14.893], [-5.951, 12.911, 15.048], [-5.23, 9.558, 15.093], [1.555, 8.018, 15.048], [-4.311, 6.139, 15.143], [-1.532, 10.3, 15.981], [-2.613, 4.66, 16.075], [0.135, 4.151, 16.012], [-3.508, 8.215, 16.092], [3.256, 6.636, 16.053], [-4.22, 11.529, 16.12], [-0.72, 7.308, 16.077], [-2.362, 13.872, 16.123], [-7.399, 8.909, 16.174], [2.371, 10.088, 16.284], [-5.672, 7.556, 17.249], [-6.512, 11.02, 17.127], [1.103, 6.041, 17.174], [0.233, 9.254, 17.306], [-0.632, 12.452, 17.11], [-3.943, 13.42, 17.893], [3.488, 8.481, 17.985], [-1.345, 3.503, 17.935], [-2.343, 6.688, 17.874], [-3.144, 10.064, 17.917], [-1.709, 13.964, 18.955], [-6.858, 9.204, 18.96], [0.763, 4.137, 18.936], [-0.098, 7.399, 18.958], [-0.99, 10.796, 18.956], [2.713, 6.397, 18.974], [1.78, 9.907, 19.114], [-3.186, 4.633, 19.01], [-4.048, 8.05, 19.014], [-4.883, 11.441, 18.979], [-3.422, 15.424, 19.974], [-0.181, 2.155, 20.169], [-1.061, 5.38, 20.022], [-1.838, 8.743, 20.058], [-2.747, 12.042, 20.082], [2.356, 4.576, 20.78], [1.55, 7.975, 20.754], [0.556, 11.24, 20.842], [-4.281, 6.229, 20.804], [-5.238, 9.574, 20.74], [-2.32, 13.909, 21.806], [-7.384, 8.882, 21.81], [0.103, 4.055, 21.864], [-0.658, 7.147, 21.738], [-1.57, 10.6, 21.881], [3.292, 6.624, 21.826], [2.384, 10.028, 22.003], [-2.607, 4.819, 21.937], [-3.458, 8.35, 21.882], [-4.309, 11.527, 21.887]]}}, {"contact_face": "(100)", "contact_strains_percent": [-0.9, -6.0], "area_angstrom2": 104.6, "formula": "Ge45In48Ir50P56", "electron_barrier_eV": 0.46, "hole_barrier_eV": 0.88, "interface_energy_J_per_m2": 0.59, "rough_electron_barriers_at_the_semiconductors_upper_and_lower_faces_from_the_field_in_its_middle_eV": [0.21, 0.7], "k_mesh": [4, 2, 1], "largest_force_eV_per_angstrom": 0.03, "relaxation_settled": true, "thickest_mixed_layer_angstrom": 0.0, "contact_atoms": 95, "contact_atoms_over_3.6_angstrom_from_the_semiconductors": 58, "structure_from_the_learned_potential": {"lattice_angstrom": [[4.174, 4.174, 0.0], [-12.523, 12.523, 0.0], [-3.589, 5.165, 38.691]], "species": ["Ir", "Ir", "Ir", "Ir", "Ir", "Ir", "Ir", "Ir", "Ir", "Ir", "Ge", "Ge", "Ge", "Ge", "Ge", "Ge", "Ge", "Ge", "Ge", "Ge", "Ir", "Ir", "Ir", "Ir", "Ir", "Ir", "Ir", "Ir", "Ir", "Ir", "P", "P", "P", "P", "P", "P", "P", "P", "In", "In", "In", "In", "In", "In", "P", "P", "P", "P", "P", "P", "In", "In", "In", "In", "In", "In", "P", "P", "P", "P", "P", "P", "In", "In", "In", "In", "In", "In", "P", "P", "P", "P", "P", "P", "In", "In", "In", "In", "In", "In", "P", "P", "P", "P", "P", "P", "In", "In", "In", "In", "In", "In", "P", "P", "P", "P", "P", "P", "In", "In", "In", "In", "In", "In", "P", "P", "P", "P", "P", "P", "In", "In", "In", "In", "In", "In", "P", "P", "P", "P", "P", "P", "In", "In", "In", "In", "In", "In", "P", "P", "P", "P", "P", "P", "Ge", "Ge", "Ge", "Ge", "Ge", "Ir", "Ir", "Ir", "Ir", "Ir", "Ir", "Ir", "Ir", "Ir", "Ir", "Ge", "Ge", "Ge", "Ge", "Ge", "Ge", "Ge", "Ge", "Ge", "Ge", "Ir", "Ir", "Ir", "Ir", "Ir", "Ir", "Ir", "Ir", "Ir", "Ir", "Ge", "Ge", "Ge", "Ge", "Ge", "Ge", "Ge", "Ge", "Ge", "Ge", "Ir", "Ir", "Ir", "Ir", "Ir", "Ir", "Ir", "Ir", "Ir", "Ir", "Ge", "Ge", "Ge", "Ge", "Ge", "Ge", "Ge", "Ge", "Ge", "Ge"], "cartesian_positions_angstrom": [[-11.48, 12.846, -16.135], [-3.56, 8.191, -16.131], [-8.525, 13.175, -16.044], [1.366, 3.257, -16.108], [-1.073, 5.685, -16.118], [-6.474, 7.805, -16.041], [-6.121, 10.747, -15.978], [-3.966, 5.287, -16.084], [-1.502, 2.802, -16.068], [-8.987, 10.307, -15.968], [-8.954, 15.37, -15.186], [-3.915, 10.35, -15.024], [-1.398, 7.876, -15.048], [1.104, 5.385, -14.989], [-6.428, 12.922, -14.875], [-4.737, 6.996, -14.37], [-2.318, 4.513, -14.334], [0.181, 2.005, -14.332], [-9.737, 12.063, -14.298], [-7.341, 9.48, -14.245], [-11.918, 12.362, -13.343], [-0.659, 6.093, -13.253], [-5.689, 11.141, -13.098], [1.958, 3.503, -13.199], [-6.883, 7.324, -13.148], [-3.178, 8.576, -13.17], [-1.97, 2.434, -13.111], [-4.441, 4.854, -13.096], [-9.483, 9.93, -13.01], [-8.263, 13.713, -12.878], [-0.188, 3.954, -12.449], [-5.272, 8.93, -12.399], [-2.855, 6.455, -12.348], [-10.494, 13.871, -12.313], [-7.877, 11.517, -12.217], [-4.33, 12.38, -11.72], [0.39, 7.298, -11.629], [-8.86, 15.703, -11.564], [-2.001, 9.93, -11.013], [-6.45, 14.427, -10.588], [-1.45, 2.104, -10.377], [-6.43, 10.449, -10.241], [-1.859, 6.296, -10.026], [1.394, 1.965, -9.89], [-6.25, 8.164, -9.078], [-6.268, 12.549, -8.828], [-2.056, 8.526, -8.854], [-10.474, 12.25, -8.857], [-2.003, 4.135, -8.784], [2.017, 4.222, -8.818], [-4.082, 12.501, -7.461], [-8.382, 12.444, -7.388], [0.034, 8.449, -7.378], [-4.262, 8.416, -7.475], [4.125, 4.051, -7.38], [0.027, 4.232, -7.254], [-8.337, 10.374, -5.905], [-8.369, 14.525, -5.887], [-4.162, 6.352, -5.915], [-4.176, 10.447, -5.924], [0.007, 2.035, -5.918], [-0.003, 6.355, -5.878], [-6.262, 6.262, -4.428], [-6.262, 10.436, -4.428], [2.087, 6.262, -4.428], [-2.087, 6.262, -4.428], [-6.262, 14.611, -4.428], [-10.436, 14.611, -4.428], [-6.262, 8.349, -2.952], [-6.262, 12.524, -2.952], [-2.087, 4.174, -2.952], [-2.087, 8.349, -2.952], [-10.436, 12.524, -2.952], [2.087, 4.174, -2.952], [0.0, 8.349, -1.476], [-4.174, 8.349, -1.476], [4.174, 4.174, -1.476], [0.0, 4.174, -1.476], [-4.174, 12.524, -1.476], [-8.349, 12.524, -1.476], [-4.174, 6.262, 0.0], [-4.174, 10.436, 0.0], [0.0, 2.087, 0.0], [0.0, 6.262, 0.0], [-8.349, 10.436, 0.0], [-8.349, 14.611, 0.0], [2.087, 6.262, 1.476], [-2.087, 6.262, 1.476], [-6.262, 14.611, 1.476], [-10.436, 14.611, 1.476], [-2.087, 10.436, 1.476], [-6.262, 10.436, 1.476], [-2.087, 4.174, 2.952], [-2.087, 8.349, 2.952], [-10.436, 12.524, 2.952], [2.087, 4.174, 2.952], [-6.262, 8.349, 2.952], [-6.262, 12.524, 2.952], [4.174, 4.174, 4.428], [0.0, 4.174, 4.428], [-4.174, 12.524, 4.428], [-8.349, 12.524, 4.428], [0.0, 8.349, 4.428], [-4.174, 8.349, 4.428], [-0.027, 2.089, 5.939], [0.02, 6.254, 5.902], [-8.348, 10.421, 5.918], [-8.358, 14.618, 5.885], [-4.163, 6.261, 5.931], [-4.169, 10.444, 5.913], [-6.289, 14.639, 7.348], [-10.427, 14.668, 7.358], [-2.091, 10.468, 7.387], [-6.251, 10.394, 7.372], [2.048, 6.275, 7.443], [-2.04, 6.201, 7.378], [-2.112, 8.333, 8.792], [-6.396, 12.521, 8.795], [-10.4, 12.562, 8.822], [2.078, 4.166, 8.923], [-2.015, 4.17, 8.968], [-6.191, 8.359, 8.949], [-4.276, 12.479, 10.16], [-4.236, 4.475, 10.252], [0.053, 0.312, 10.336], [-8.412, 12.427, 10.425], [-4.05, 7.973, 10.485], [0.107, 3.714, 10.567], [-3.992, 10.426, 11.703], [-1.835, 10.243, 12.186], [-7.724, 15.663, 12.538], [2.701, 5.617, 12.459], [0.06, 7.825, 12.648], [-5.076, 13.153, 12.546], [1.584, 2.304, 12.794], [-0.705, 4.573, 12.978], [-3.257, 7.095, 12.987], [-8.478, 12.296, 13.046], [-5.887, 9.602, 13.174], [-6.796, 13.96, 13.898], [-4.279, 11.372, 13.916], [0.987, 6.155, 13.973], [-1.634, 8.743, 13.966], [3.147, 3.936, 14.011], [-10.698, 12.704, 14.038], [-2.882, 4.926, 14.044], [-5.514, 7.391, 14.001], [-8.058, 10.101, 14.062], [-0.441, 2.431, 14.243], [-3.875, 9.106, 15.038], [1.055, 4.045, 15.286], [-6.422, 11.738, 15.091], [-1.282, 6.567, 15.111], [-8.993, 14.229, 15.103], [-7.234, 8.317, 15.819], [-9.765, 10.868, 15.828], [-2.197, 3.251, 15.942], [-4.679, 5.781, 15.845], [0.261, 0.77, 16.004], [-4.653, 10.871, 16.804], [-7.198, 13.432, 16.821], [2.853, 3.342, 16.961], [0.345, 5.855, 16.928], [-2.144, 8.358, 16.824], [-7.579, 10.499, 16.892], [-10.062, 12.983, 16.942], [-0.07, 2.937, 17.101], [-2.537, 5.439, 16.906], [-5.061, 7.968, 16.863], [-5.017, 13.043, 17.89], [-7.489, 15.554, 18.004], [2.495, 5.498, 18.055], [-0.005, 8.036, 17.96], [-2.491, 10.532, 17.89], [-5.848, 9.694, 18.646], [-8.332, 12.21, 18.694], [1.69, 2.172, 18.805], [-0.836, 4.687, 18.787], [-3.336, 7.204, 18.664], [-4.24, 11.296, 19.678], [-6.728, 13.799, 19.711], [3.291, 3.78, 19.825], [0.777, 6.295, 19.786], [-1.755, 8.82, 19.71], [-8.004, 10.032, 19.744], [-10.484, 12.53, 19.814], [-0.481, 2.511, 19.885], [-3.017, 5.054, 19.747], [-5.507, 7.533, 19.738], [-6.385, 11.623, 20.767], [-8.881, 14.146, 20.844], [1.125, 4.12, 20.86], [-1.397, 6.67, 20.779], [-3.924, 9.141, 20.768], [-7.249, 8.278, 21.517], [-9.728, 10.801, 21.559], [0.273, 0.777, 21.643], [-2.202, 3.3, 21.585], [-4.738, 5.809, 21.537]]}, "structure_relaxed_in_r2scan": {"lattice_angstrom": [[4.174, 4.174, 0.0], [-12.523, 12.523, 0.0], [-3.556, 5.223, 38.77]], "species": ["Ir", "Ir", "Ir", "Ir", "Ir", "Ir", "Ir", "Ir", "Ir", "Ir", "Ge", "Ge", "Ge", "Ge", "Ge", "Ge", "Ge", "Ge", "Ge", "Ge", "Ir", "Ir", "Ir", "Ir", "Ir", "Ir", "Ir", "Ir", "Ir", "Ir", "P", "P", "P", "P", "P", "P", "P", "P", "In", "In", "In", "In", "In", "In", "P", "P", "P", "P", "P", "P", "In", "In", "In", "In", "In", "In", "P", "P", "P", "P", "P", "P", "In", "In", "In", "In", "In", "In", "P", "P", "P", "P", "P", "P", "In", "In", "In", "In", "In", "In", "P", "P", "P", "P", "P", "P", "In", "In", "In", "In", "In", "In", "P", "P", "P", "P", "P", "P", "In", "In", "In", "In", "In", "In", "P", "P", "P", "P", "P", "P", "In", "In", "In", "In", "In", "In", "P", "P", "P", "P", "P", "P", "In", "In", "In", "In", "In", "In", "P", "P", "P", "P", "P", "P", "Ge", "Ge", "Ge", "Ge", "Ge", "Ir", "Ir", "Ir", "Ir", "Ir", "Ir", "Ir", "Ir", "Ir", "Ir", "Ge", "Ge", "Ge", "Ge", "Ge", "Ge", "Ge", "Ge", "Ge", "Ge", "Ir", "Ir", "Ir", "Ir", "Ir", "Ir", "Ir", "Ir", "Ir", "Ir", "Ge", "Ge", "Ge", "Ge", "Ge", "Ge", "Ge", "Ge", "Ge", "Ge", "Ir", "Ir", "Ir", "Ir", "Ir", "Ir", "Ir", "Ir", "Ir", "Ir", "Ge", "Ge", "Ge", "Ge", "Ge", "Ge", "Ge", "Ge", "Ge", "Ge"], "cartesian_positions_angstrom": [[-11.487, 12.729, -16.156], [-3.575, 8.083, -16.14], [-8.586, 13.067, -16.162], [1.336, 3.146, -16.141], [-1.096, 5.576, -16.183], [-6.493, 7.684, -16.042], [-6.17, 10.661, -15.988], [-3.998, 5.206, -16.128], [-1.516, 2.685, -16.116], [-9.064, 10.229, -16.027], [-8.955, 15.274, -15.231], [-3.954, 10.263, -15.055], [-1.391, 7.774, -15.086], [1.078, 5.304, -15.067], [-6.498, 12.847, -14.916], [-4.761, 6.848, -14.394], [-2.339, 4.425, -14.43], [0.151, 1.836, -14.406], [-9.726, 11.98, -14.347], [-7.42, 9.404, -14.327], [-11.92, 12.205, -13.33], [-0.672, 5.973, -13.267], [-5.713, 11.0, -13.043], [1.897, 3.388, -13.222], [-6.901, 7.303, -13.137], [-3.196, 8.448, -13.197], [-1.972, 2.385, -13.122], [-4.392, 4.712, -13.091], [-9.52, 9.832, -13.02], [-8.257, 13.548, -12.88], [-0.235, 3.834, -12.632], [-5.281, 8.825, -12.542], [-2.856, 6.335, -12.328], [-10.499, 13.753, -12.342], [-7.929, 11.37, -12.167], [-4.374, 12.311, -11.692], [0.35, 7.16, -11.597], [-8.901, 15.556, -11.57], [-1.987, 9.825, -11.086], [-6.478, 14.432, -10.602], [-1.434, 2.025, -10.339], [-6.502, 10.514, -10.175], [-1.839, 6.321, -9.994], [1.412, 1.974, -9.903], [-6.24, 8.2, -9.116], [-6.267, 12.597, -8.792], [-2.068, 8.546, -8.842], [-10.456, 12.265, -8.86], [-2.004, 4.119, -8.808], [2.01, 4.206, -8.784], [-4.052, 12.533, -7.468], [-8.383, 12.474, -7.363], [0.041, 8.453, -7.387], [-4.282, 8.433, -7.474], [4.143, 4.067, -7.379], [0.002, 4.235, -7.245], [-8.335, 10.394, -5.898], [-8.369, 14.55, -5.871], [-4.164, 6.358, -5.919], [-4.173, 10.471, -5.928], [0.007, 2.043, -5.903], [-0.005, 6.364, -5.872], [-6.262, 6.262, -4.428], [-6.262, 10.436, -4.428], [2.087, 6.262, -4.428], [-2.087, 6.262, -4.428], [-6.262, 14.611, -4.428], [-10.436, 14.611, -4.428], [-6.262, 8.349, -2.952], [-6.262, 12.524, -2.952], [-2.087, 4.174, -2.952], [-2.087, 8.349, -2.952], [-10.436, 12.524, -2.952], [2.087, 4.174, -2.952], [0.0, 8.349, -1.476], [-4.174, 8.349, -1.476], [4.174, 4.174, -1.476], [0.0, 4.174, -1.476], [-4.174, 12.524, -1.476], [-8.349, 12.524, -1.476], [-4.174, 6.262, 0.0], [-4.174, 10.436, 0.0], [0.0, 2.087, 0.0], [0.0, 6.262, 0.0], [-8.349, 10.436, 0.0], [-8.349, 14.611, 0.0], [2.087, 6.262, 1.476], [-2.087, 6.262, 1.476], [-6.262, 14.611, 1.476], [-10.436, 14.611, 1.476], [-2.087, 10.436, 1.476], [-6.262, 10.436, 1.476], [-2.087, 4.174, 2.952], [-2.087, 8.349, 2.952], [-10.436, 12.524, 2.952], [2.087, 4.174, 2.952], [-6.262, 8.349, 2.952], [-6.262, 12.524, 2.952], [4.174, 4.174, 4.428], [0.0, 4.174, 4.428], [-4.174, 12.524, 4.428], [-8.349, 12.524, 4.428], [0.0, 8.349, 4.428], [-4.174, 8.349, 4.428], [-0.024, 2.097, 5.93], [0.021, 6.26, 5.907], [-8.354, 10.425, 5.916], [-8.363, 14.621, 5.886], [-4.163, 6.262, 5.918], [-4.174, 10.446, 5.906], [-6.292, 14.647, 7.352], [-10.434, 14.683, 7.364], [-2.092, 10.464, 7.379], [-6.254, 10.413, 7.372], [2.064, 6.291, 7.444], [-2.049, 6.224, 7.382], [-2.122, 8.349, 8.812], [-6.388, 12.532, 8.809], [-10.403, 12.576, 8.823], [2.109, 4.186, 8.928], [-2.041, 4.195, 8.973], [-6.187, 8.36, 8.931], [-4.25, 12.483, 10.137], [-4.258, 4.442, 10.294], [0.087, 0.264, 10.367], [-8.412, 12.439, 10.431], [-4.079, 7.972, 10.486], [0.098, 4.003, 10.567], [-4.039, 10.446, 11.697], [-1.892, 10.165, 12.189], [-7.679, 15.585, 12.553], [2.761, 5.537, 12.441], [0.067, 7.77, 12.692], [-5.003, 13.201, 12.53], [1.654, 2.254, 12.65], [-0.7, 4.543, 13.09], [-3.235, 7.108, 12.944], [-8.464, 12.3, 13.075], [-5.851, 9.556, 13.228], [-6.722, 13.921, 13.888], [-4.31, 11.394, 13.899], [1.074, 6.111, 13.911], [-1.644, 8.693, 13.964], [3.172, 3.854, 13.981], [-10.744, 12.703, 14.055], [-2.925, 4.971, 14.033], [-5.464, 7.313, 13.961], [-8.018, 10.109, 14.091], [-0.318, 2.331, 14.197], [-3.865, 9.091, 15.059], [1.105, 3.994, 15.285], [-6.429, 11.713, 15.158], [-1.269, 6.532, 15.14], [-8.975, 14.16, 15.129], [-7.265, 8.284, 15.839], [-9.758, 10.814, 15.884], [-2.171, 3.186, 15.916], [-4.692, 5.726, 15.884], [0.24, 0.685, 16.029], [-4.646, 10.818, 16.813], [-7.207, 13.392, 16.849], [2.859, 3.259, 16.995], [0.362, 5.792, 16.895], [-2.152, 8.302, 16.853], [-7.55, 10.464, 16.958], [-10.07, 12.943, 16.989], [-0.044, 2.883, 17.092], [-2.52, 5.381, 16.925], [-5.076, 7.938, 16.85], [-5.007, 13.001, 17.935], [-7.476, 15.528, 18.059], [2.521, 5.442, 18.059], [0.01, 7.986, 17.974], [-2.474, 10.494, 17.911], [-5.822, 9.655, 18.668], [-8.329, 12.177, 18.73], [1.708, 2.135, 18.844], [-0.816, 4.638, 18.766], [-3.331, 7.154, 18.684], [-4.209, 11.238, 19.692], [-6.729, 13.788, 19.739], [3.323, 3.735, 19.868], [0.798, 6.245, 19.745], [-1.743, 8.785, 19.723], [-7.998, 9.979, 19.795], [-10.479, 12.495, 19.883], [-0.482, 2.458, 19.897], [-2.999, 4.99, 19.791], [-5.504, 7.49, 19.758], [-6.376, 11.595, 20.791], [-8.882, 14.097, 20.929], [1.13, 4.062, 20.879], [-1.386, 6.618, 20.798], [-3.915, 9.073, 20.803], [-7.243, 8.234, 21.546], [-9.74, 10.742, 21.598], [0.273, 0.737, 21.701], [-2.23, 3.232, 21.579], [-4.731, 5.745, 21.558]]}}], "notes_on_the_results": {"notes": ["in cells 1, 3 and 4 the two interfaces together are rich in the semiconductor's anions, as the search could choose among a face's endings and add atoms; a real contact with fewer to draw on could have another barrier", "the search could add or remove atoms at the chemical potentials given, as if from a reservoir, and the interface energy includes what that gained; had the two crystals been their only source, with pure elements left over, the same cells would give 1.04 J/m², or less if those elements reacted in turn"]}, "run_times": ["structure search with the learned potential PET-MAD, 6 runs (142 to 217 atoms): 783 to 1,780 s each on 16 vCPUs (AMD EPYC, Intel Xeon).", "r²SCAN relaxation in our DFT code, 2 runs (151 to 193 atoms): 273 to 604 s each on 16 vCPUs (Intel Xeon).", "r²SCAN single point in our DFT code (193 atoms): 336 s on 60 vCPUs (Intel Xeon).", "r²SCAN single point in our DFT code, 3 runs (151 to 199 atoms): 134 to 234 s each on 60 vCPUs (AMD EPYC, Intel Xeon).", "r²SCAN relaxation in our DFT code, 2 runs (198 to 199 atoms): 451 to 1,082 s each on 60 vCPUs (AMD EPYC, Intel Xeon)."]}